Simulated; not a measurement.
{"formula": "CaCrP2O7", "space_group": "P-1", "property": "magnetic ordering temperature, exchange couplings and magnons", "method": {"name": "r²SCAN+U (U = 1 eV on Cr) fit to collinear orders' energies, with a classical Monte Carlo", "program": "The DFT code and UppASD 6.0.2", "known_error": "On oxides and fluorides with a U it was mostly too low, and came within a quarter of the measured ordering temperature for 7 of 9 in our first test but only 1 of 11 in a second, where it gave 0.1 to 2 times the measured one, and it was far too high for a ferromagnetic iodide."}, "notes": ["These values belong to the calculated collinear order, which may well not be the real one, and another order would have others.", "The couplings are from the energies of collinear orders, with the relaxed crystal held. 16 runs were made, in cells of up to 44 atoms. The k-meshes have 18 to 36 points.", "The model leaves out anisotropy, which can hold a collinear order against a small gain.", "The Curie–Weiss temperature is much rougher than an ordering temperature, and can have the wrong sign where couplings compete.", "A coupling's neighbours are the number of such pairs that an atom of its first site has, on average.", "With the same couplings, quantum spins S would have mean-field and Curie–Weiss temperatures (S + 1)/S times as large as these classical ones.", "With a U the couplings and magnons may still be too strong. Classical spins order too low, which can hide that in the temperature.", "The remaining notes are on the crystal's structure and ground state.", "In our tests on oxides, the gap in r²SCAN with a U missed measured ones by 0.5 eV on average, and was about as often too wide as too narrow.", "r²SCAN+U can choose the wrong magnetic order, or give one to a crystal that really has none."], "caution": "Some of these results are doubtful; see the notes after them.", "structure": {"cell": {"a": 6.398, "b": 6.45, "c": 7.052, "alpha": 67.43, "beta": 84.96, "gamma": 82.29}, "sites": [["Ca", "2i", 0.151, 0.226, 0.353], ["Cr", "2i", 0.333, 0.3988, 0.7388], ["P", "2i", 0.1611, 0.7359, 0.2377], ["P", "2i", 0.3638, 0.8656, 0.8227], ["O", "2i", 0.0136, 0.4004, 0.7714], ["O", "2i", 0.0908, 0.8848, 0.3562], ["O", "2i", 0.2211, 0.8999, 0.0118], ["O", "2i", 0.2524, 0.7138, 0.7544], ["O", "2i", 0.3516, 0.5625, 0.3227], ["O", "2i", 0.357, 0.109, 0.6641], ["O", "2i", 0.4169, 0.2329, 0.1031]], "relaxed_in": "r²SCAN+U (U = 1 eV on Cr)", "starting_structure": "a calculated one from the Materials Project"}, "values": {"curie_temperature_K": null, "mean_field_temperature_K": null, "curie_weiss_temperature_K": 7.5, "model_keeps_the_order": false, "magnon_bandwidth_meV": null, "mean_spins_with_what_they_induce_μB": {"Cr": 4.0}, "chief_couplings": [{"pair": "Cr–Cr", "distance_Å": 3.7, "neighbours": 1, "J_meV": 1.12}, {"pair": "Cr–Cr", "distance_Å": 5.07, "neighbours": 1, "J_meV": -0.11}, {"pair": "Cr–Cr", "distance_Å": 5.34, "neighbours": 1, "J_meV": -0.21}, {"pair": "Cr–Cr", "distance_Å": 5.37, "neighbours": 1, "J_meV": 0.11}, {"pair": "Cr–Cr", "distance_Å": 6.4, "neighbours": 2, "J_meV": 0.25}, {"pair": "Cr–Cr", "distance_Å": 6.45, "neighbours": 2, "J_meV": 0.26}]}, "ground_state": {"method": "r²SCAN+U", "program": "dft", "energy_above_hull_meV_per_atom": 26, "magnetic_order": "ferromagnetic", "kind_of_order_is_decided_in_this_method": false}, "notes_on_the_results": {"notes": ["They are fitted to E = −Σ J e·e over pairs of unit vectors, so a positive J favours parallel spins. There are 7 couplings, out to 6.4 Å, which take in those of longer bonds. Of the couplings, 1 is too small to tell from none, and taken as none. The fit misses the energies by 0.01 meV per spin, where those energies span 2.0 meV per spin.", "All of one atom's couplings add up to: Cr +1.93 meV.", "Cooled in UppASD, the model ends in another collinear order, 0.32 meV per spin below this order. That gain is 25.0% of the cooled state's energy. In that state the Cr–Cr pairs at 5.07 Å that are parallel in this order have a mean cosine of −1.00, and the Cr–Cr pairs at 5.34 Å that are parallel in this order have a mean cosine of −1.00.", "In a classical Monte Carlo (UppASD) the cooled state orders at 6.3 K, against 9.9 K in mean field. Since that state isn't the collinear order that was calculated, neither of its temperatures is given as a value.", "The remaining notes are on the crystal's structure and ground state.", "Another structure of this formula, a measured one (COD 1534853) in space group P-1 too but with its atoms arranged differently, lies 10 meV per atom below the crystal.", "The magnetic order is undecided, since the lowest states are too close to rank with confidence."]}, "run_times": {"this_property": ["r²SCAN+U single point, 16 runs (spin-polarised): from 10 s (44 atoms, 18 k-points) to 23 s (44 atoms, 24 k-points) on 16 vCPUs (AMD EPYC), summing to 4.4 min.", "UppASD, classical Heisenberg Monte Carlo temperature scan with the model's ground state (2 spins and 8 couplings per cell, supercells of some thousands of spins): 20 s on 16 vCPUs (Intel Xeon).", "Together these used 76 vCPU-minutes."]}}